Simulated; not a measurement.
{"formula": "Pb2Eu2O7", "space_group": "Fd-3m", "property": "magnetic ground state among collinear orders", "method": {"name": "r²SCAN", "program": "dft", "known_error": "On compounds whose moments are Eu's in our tests, it told rightly whether a magnet has a net moment or is an antiferromagnet in 40 of 65, gave a net moment to 25 of the 51 antiferromagnets, and gave moments to all 6 that have no magnetic order. Its competing phases and elements may have used any of our builds. Put on one zero, their energies agreed within 0.13 meV per atom in nine of ten, but about one magnetic run in fifty ended in another state."}, "notes": ["The moments are spins alone, and a site's is that within a sphere whose radius is about 0.4 of its atom's shortest bond.", "A label such as O1 counts that element's sites, in the structure's order.", "The values with spin–orbit coupling rest on a further run, with no atom moved and the spins started along c. All the others leave it out.", "r²SCAN puts Eu's filled 4f levels too high, which narrows the gap of a compound of divalent Eu or closes it, and its volume can be 5% too small. It also binds trivalent Eu too weakly, by about 0.6 eV for each Eu atom beyond its usual error, in our test against measurement.", "Beside the open 4f shell of trivalent Ce, Eu or Yb, the gap in r²SCAN usually opens at the 4f levels, and was 4 to 8 times too narrow in our tests on five oxides."], "caution": "Some of these results are doubtful; see the notes after them.", "values": {"magnetic_order": "ferromagnetic", "kind_of_order_is_decided_in_this_method": true, "net_moment_μB_per_formula_unit": 12.0, "magnetisation_T": 0.89, "site_moments_μB": {"Eu": 6.01, "O1": -0.15, "O2": -0.04}, "with_spin_orbit": {"sizes_of_spin_moments_μB": {"Eu": 5.98, "O": {"from": 0.04, "to": 0.15}}, "net_spin_moment_μB_per_formula_unit": 11.95}, "without_it_on_the_same_k_points": {"sizes_of_spin_moments_μB": {"Eu": 6.01, "O": {"from": 0.04, "to": 0.15}}, "net_spin_moment_μB_per_formula_unit": 12.0}, "list_of_orders": [{"order": "parallel spins", "energy_meV_per_magnetic_atom": 0}, {"order": "spins opposed in 1/3 of the Eu–Eu pairs at 3.81 Å and 2/3 at 6.60 Å", "energy_meV_per_magnetic_atom": 2.7}, {"order": "spins opposed in half of the Eu–Eu pairs at 3.81 Å and half at 6.60 Å", "energy_meV_per_magnetic_atom": 4.2}, {"order": "spins opposed in 7/12 of the Eu–Eu pairs at 3.81 Å and half at 6.60 Å", "energy_meV_per_magnetic_atom": 4.8}]}, "structure": {"origin_choice": 2, "cell": {"a": 10.784}, "sites": [["Pb", "16c", 0, 0, 0], ["Eu", "16d", 0.5, 0.5, 0.5], ["O", "8b", 0.375, 0.375, 0.375], ["O", "48f", 0.3446, 0.125, 0.125]], "relaxed_in": "r²SCAN", "starting_structure": "a calculated one from the Alexandria database"}, "ground_state": {"method": "r²SCAN", "program": "dft", "energy_above_hull_meV_per_atom": 0}, "notes_on_the_results": {"notes": ["By their coarse meshes of k-points, the list's energies can be several meV off.", "Its Eu has a moment of about 6 μB, which marks it as trivalent, or nearly so. The real trivalent ion has no moment in its ground state, since its orbital moment, which is left out here, cancels its spin. r²SCAN also puts its one empty majority-spin 4f level at or just above the Fermi level, which closes any real gap or makes it far too narrow.", "This is the lowest state found from six collinear starts. The list's distances and energies, per Eu, are from rougher runs with fewer k-points, on the structure relaxed from parallel spins. With the full k-points, and relaxed only where that promised a gain, the best other state lies 2.7 meV per Eu higher. The list leaves out further states, from +5.3 up."]}}